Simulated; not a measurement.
{"formula": "Ag3SbO4", "space_group": "P4_122", "property": "electronic permittivity and Born charges", "method": {"name": "HSE06 perturbation theory, with the ions held, on the structure from r²SCAN", "program": "dft", "known_error": "In our tests of HSE06 on 19 crystals without moments, the electronic permittivity was typically 2% from the measured one, and at worst 35% too low."}, "notes": ["Those differ slightly, which adds to the error of any difference between the runs, and can by itself fail a check.", "The indices and the reflectance, at normal incidence, hold well below the gap and above the vibrations, and the polarisability is by Clausius and Mossotti's relation. A single permittivity is a mean over directions, and the single index and the reflectance follow from the mean electronic permittivity. The principal indices are listed lowest first, and the birefringence is their spread.", "Tensors have x along a and y in the plane of a and b, and a Born tensor is that of the atom at its site's listed position, with a row for each direction of the field. An element's sites are numbered in the structure's order.", "The values leave out spin–orbit coupling.", "The remaining notes are on the crystal's structure and ground state.", "r²SCAN puts Cu's and Ag's filled d levels too high, so such a compound's gap is typically 0.8 to 1.5 eV too narrow, and can close."], "caution": "Some of these results are doubtful; see the notes after them.", "values": {"electronic_permittivity": 5.01, "refractive_index": 2.24, "principal_refractive_indices": [2.237, 2.237, 2.242], "birefringence": 0.005, "reflectance_below_the_gap": 0.146, "electronic_polarisability_Å3_per_formula_unit": 15.2, "electronic_permittivity_tensor": [[5.0, 0, 0], [0, 5.0, 0], [0, 0, 5.03]], "born_charges_e": [{"site": "Ag1", "mean": 1.29, "tensor": [[1.76, 0, -0.02], [0, 0.86, 0], [-0.13, 0, 1.24]]}, {"site": "Ag2", "mean": 1.1, "tensor": [[0.9, 0, -0.45], [0, 0.86, 0], [-0.39, 0, 1.54]]}, {"site": "Ag3", "mean": 1.44, "tensor": [[1.13, 0, 0.08], [0, 1.76, 0], [0.1, 0, 1.43]]}, {"site": "Sb", "mean": 4.77, "tensor": [[4.95, 0, 0.48], [0, 4.76, 0], [0.33, 0, 4.6]]}, {"site": "O1", "mean": -2.09, "tensor": [[-1.97, -0.33, -0.15], [-0.47, -2.42, -0.18], [-0.26, -0.05, -1.87]]}, {"site": "O2", "mean": -2.22, "tensor": [[-1.97, 0.4, -0.19], [0.39, -2.14, 0.19], [-0.29, 0.26, -2.54]]}]}, "structure": {"cell": {"a": 7.15, "c": 8.735}, "sites": [["Ag", "4a", 0, 0.1804, 0], ["Ag", "4a", 0, 0.7374, 0], ["Ag", "4b", 0.5, 0.7992, 0], ["Sb", "4b", 0.5, 0.2791, 0], ["O", "8d", 0.0866, 0.3047, 0.7337], ["O", "8d", 0.3042, 0.4842, 0.9799]], "relaxed_in": "r²SCAN", "starting_structure": "a calculated one from the Materials Project"}, "ground_state": {"method": "r²SCAN", "program": "dft", "energy_above_hull_meV_per_atom": 6, "magnetic_order": "none"}, "notes_on_the_results": {"notes": ["The field's k-mesh was a little too coarse. So HSE06's response is corrected by two thirds of the change that r²SCAN shows from that mesh to a converged one, since HSE06's electronic permittivity changed by about that share in our tests. Uncorrected, the mean electronic permittivity is 4.94.", "Where the gap without exact exchange is narrow or closed, as it is here, HSE06's electronic permittivity can be far off.", "The structure's stability wasn't tested in HSE06. In r²SCAN a vibration at Γ is imaginary, at 23i cm⁻¹."]}, "run_times": {"this_property": ["HSE06 single point (32 atoms, 3×3×3 k-mesh): 61 s on 16 vCPUs (AMD EPYC).", "HSE06 DFPT permittivity and Born charges with their ground state (32 atoms, 3×3×3 k-mesh): 26 min on 32 vCPUs (AMD EPYC).", "r²SCAN DFPT permittivity and Born charges with their ground state (32 atoms, 3×3×3 k-mesh): 4.0 min on 16 vCPUs (AMD EPYC).", "r²SCAN DFPT permittivity and Born charges with their ground state (32 atoms, 96 k-points, further k-points of its own for the field's response): 3.9 min on 16 vCPUs (AMD EPYC).", "Together these used 16 vCPU-hours."]}}